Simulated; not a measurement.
{"formula": "La5Sn", "space_group": "Cmmm", "property": "Bader charges", "method": {"name": "r²SCAN, with Bader's analysis of the density", "program": "our DFT code", "known_error": "In our tests on over 100 crystals, our DFT code's and VASP's mean charges of an element differed by 0.01 e in the median, and by about 0.3 e at most, in perchlorates, where our DFT code's match a calculation with all the electrons."}, "notes": ["Sites are numbered by element in the order of the structure's list, and are given only where an element's atoms differ by 0.05 e or more.", "A Bader charge is not an oxidation state: in a salt it's usually smaller, and in an alloy it also counts how the atoms share the space.", "Our own script averages the atoms' charges, and gives any maximum of the density on a bond between two like atoms of a non-metal or metalloid to those atoms.", "Electrons between the atoms, as in an electride, count as an atom's unless the density has a maximum there.", "The values leave out spin–orbit coupling."], "caution": "The crystal's structure or ground state is in some doubt; see the notes after the results.", "structure": {"cell": {"a": 5.014, "b": 16.289, "c": 5.013}, "sites": [["La", "2a", 0, 0, 0], ["La", "4i", 0, 0.3452, 0], ["La", "4j", 0, 0.1606, 0.5], ["Sn", "2c", 0.5, 0, 0.5]], "relaxed_in": "r²SCAN", "starting_structure": "a calculated one from the Alexandria database"}, "values": {"mean_charges_e": {"La": 0.35, "Sn": -1.77}, "charges_of_unlike_sites_e": {"La1": 0.51, "La2": 0.36, "La3": 0.27}, "mean_basin_volumes_Å3": {"La": 32.7, "Sn": 41.1}}, "ground_state": {"method": "r²SCAN", "program": "our DFT code", "energy_above_hull_meV_per_atom": 44, "magnetic_order": "ferromagnetic", "kind_of_order_is_decided_in_this_method": false}, "notes_on_the_results": {"notes": ["The remaining notes are on the crystal's structure and ground state.", "The magnetic order is undecided, since the lowest states are too close to rank with confidence. DFT often gives a metal weak moments that the real one lacks, so this one's may not be real."]}, "run_times": {"this_property": ["Our DFT code, r²SCAN single point with Bader charges, 2 runs (6 atoms, 400 k-points, spin-polarised): 1.9 to 2.1 min each on 4 vCPUs (AMD EPYC)."]}}